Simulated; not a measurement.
{"formula": "C10H8Cl2O3", "space_group": "Cc", "property": "orbital make-up of the electronic states", "method": {"name": "r²SCAN+rVV10, with Löwdin's projections of the states", "program": "our DFT code", "known_error": "In our tests on 61 crystals, our DFT code and VASP agreed within 0.05 eV on a centre and 1 point on a share nine times in ten, but another choice of orbitals often changes a share by 10 to 60% of itself, and typically moves a centre by 0.1 eV, or by 0.3 for an early metal's d and 0.7 for a metal's p."}, "notes": ["Our DFT code projects the states on free atoms' orbitals, made orthogonal by Löwdin's method, and our own script averages over energy, so counts and shares are approximate.", "A shell's centre is the mean energy of the middle 80% of its filled states, over all its element's atoms, and its marks are the means around their 10% and 90% points. Its count includes its share of the bonds, so a formally empty shell has one too.", "What a shell has below the lowest energy that is counted, as in the 2s bands of N, O and F, is left out, so its count can be short.", "Energies are from the valence-band top, and states are counted down to −12 eV. A shell may have gaps between its marks, so its centre is a mean and needn't be a level. Weight in a distant band can pull a mark far out, and the centre too.", "The shares of the highest filled and the lowest empty state are means over any states that are degenerate with them. Those within 0.3 eV can differ, since a flatter band nearby can outweigh that state.", "The rest of the states lies in shells that aren't named, such as most elements' outer s, or in no orbital, as between the atoms.", "The remaining notes are on the crystal's structure and ground state.", "In a crystal of molecules, the gap in r²SCAN+rVV10 was typically 35 to 45% narrower than by G₀W₀ in our tests."], "structure": {"cell": {"a": 15.704, "b": 3.646, "c": 17.952, "beta": 108.72}, "sites": [["C", "4a", 0, 0.0231, 0], ["C", "4a", 0.0381, 0.0786, 0.9413], ["C", "4a", 0.0521, 0.0928, 0.0773], ["C", "4a", 0.1272, 0.1954, 0.9576], ["C", "4a", 0.1399, 0.2165, 0.0963], ["C", "4a", 0.1613, 0.2441, 0.891], ["C", "4a", 0.1768, 0.2649, 0.0364], ["C", "4a", 0.2446, 0.138, 0.8907], ["C", "4a", 0.2697, 0.1976, 0.8217], ["C", "4a", 0.3798, 0.1415, 0.7597], ["H", "4a", -0.0013, 0.025, 0.8808], ["H", "4a", 0.1317, 0.4056, 0.7868], ["H", "4a", 0.1787, 0.2801, 0.1564], ["H", "4a", 0.2907, 0.0032, 0.941], ["H", "4a", 0.3342, -0.006, 0.2082], ["H", "4a", 0.3795, 0.4342, 0.7478], ["H", "4a", 0.4475, 0.0315, 0.7746], ["H", "4a", 0.4315, 0.4263, 0.986], ["O", "4a", 0.1014, 0.3924, 0.8282], ["O", "4a", 0.2212, 0.3486, 0.761], ["O", "4a", 0.3523, 0.0771, 0.8278], ["Cl", "4a", 0.0078, 0.0263, 0.153], ["Cl", "4a", 0.286, 0.4311, 0.0646]], "relaxed_in": "r²SCAN+rVV10", "starting_structure": "a measured one from the Crystallography Open Database"}, "values": {"filled_shells": {"C 2p": {"electrons_per_atom": 2.6, "centre_eV": -5.17, "lower_mark_eV": -9.4, "upper_mark_eV": -1.0}, "H 1s": {"electrons_per_atom": 0.6, "centre_eV": -5.88, "lower_mark_eV": -9.8, "upper_mark_eV": -3.2}, "O 2p": {"electrons_per_atom": 4.5, "centre_eV": -4.41, "lower_mark_eV": -8.4, "upper_mark_eV": -1.3}, "Cl 3p": {"electrons_per_atom": 5.1, "centre_eV": -3.3, "lower_mark_eV": -6.6, "upper_mark_eV": -1.4}}, "shares_within_0.3_eV_of_the_valence_band_top_percent": {"C 2p": 71, "O 2p": 16, "Cl 3p": 12, "H 1s": 1, "the rest": 1}, "shares_within_0.3_eV_of_the_conduction_band_bottom_percent": {"C 2p": 76, "O 2p": 16, "Cl 3p": 3, "H 1s": 1, "the rest": 5}, "shares_of_the_highest_filled_state_percent": {"C 2p": 72, "O 2p": 14, "Cl 3p": 12, "H 1s": 1, "the rest": 1}, "shares_of_the_lowest_empty_state_percent": {"C 2p": 76, "O 2p": 15, "Cl 3p": 3, "H 1s": 1, "the rest": 6}}, "ground_state": {"method": "r²SCAN+rVV10", "program": "our DFT code", "energy_above_hull_meV_per_atom": 261, "magnetic_order": "none"}, "notes_on_the_results": {"notes": ["The remaining notes are on the crystal's structure and ground state.", "Its volume ends 7% smaller than in the measured structure from which it began. The calculation leaves out thermal and zero-point expansion."]}, "run_times": {"this_property": ["Our DFT code, r²SCAN+rVV10 single point with density of states (46 atoms, 7×7×7 k-mesh, 16×16×16 k-mesh for the density of states): 22 min on 16 vCPUs (Intel Xeon)."]}}